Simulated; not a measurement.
{"formula": "Na3Mn(BO3)(PO4)", "space_group": "P2_1/m", "property": "band gap", "method": {"name": "HSE06, without phonons or spin–orbit coupling", "program": "dft", "known_error": "In our tests on 44 magnetic insulators of 3d metals, HSE06 missed the measured gap, mostly an edge of absorption, by 0.7 eV on average, and was usually too wide."}, "notes": ["Whether the gap is direct is judged in the zone of the magnetic cell, which is twice as large as the crystal's primitive cell and folds its bands.", "Excitations within a partly filled d shell can absorb light far below this gap.", "The remaining notes are on the crystal's structure and ground state.", "r²SCAN+U can choose the wrong magnetic order, or give one to a crystal that really has none."], "structure": {"cell": {"a": 5.111, "b": 6.934, "c": 8.669, "beta": 91.79}, "sites": [["Na", "2e", 0.23, 0.25, 0.078], ["Na", "4f", 0.2562, 0.508, 0.738], ["Mn", "2e", 0.7814, 0.25, 0.6623], ["B", "2e", 0.7238, 0.25, 0.9325], ["P", "2e", 0.2789, 0.25, 0.4172], ["O", "2e", 0.1255, 0.25, 0.5675], ["O", "2e", 0.5223, 0.25, 0.8194], ["O", "2e", 0.5767, 0.25, 0.4646], ["O", "2e", 0.6945, 0.25, 0.0842], ["O", "2e", 0.9642, 0.25, 0.8598], ["O", "4f", 0.2164, 0.0715, 0.319]], "relaxed_in": "r²SCAN+U (U = 1.7 eV on Mn)", "starting_structure": "a calculated one from the Materials Project"}, "values": {"band_gap_eV": 3.64, "gap_type": "indirect, but nearly direct", "least_direct_gap_eV": 3.66, "sizes_of_the_largest_moments_within_atomic_spheres_μB": {"Mn": 3.42}}, "ground_state": {"method": "r²SCAN+U", "program": "dft", "energy_above_hull_meV_per_atom": 11, "band_gap_eV": 2.11, "magnetic_order": "antiferromagnetic"}, "run_times": {"this_property": ["HSE06 single point with band energies (52 atoms, 12 k-points, bands at 6 k-points, spin-polarised): 1.7 min on 32 vCPUs (Intel Xeon)."]}}